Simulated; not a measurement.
{"formula": "Na2TlMnF8", "space_group": "C2/m", "property": "magnetocrystalline anisotropy and orbital moments", "method": {"name": "r²SCAN with spin–orbit coupling, in the projected form, by second variation", "program": "dft", "known_error": "Our tests hardly cover such a crystal, and so don't give its error. r²SCAN has no unique form for spins that can tilt. On 60 random magnets with small cells, in the DFT code but with older PAW data and coarser k-meshes, the spin–orbit part in its multicollinear form, which we trust less, differed from the projected form's by a median of 21%, and had the other sign for 6. In the projected form, second variation came within 10% of self-consistent runs for 56 of the 58 of those that had both."}, "notes": ["These values belong to the calculated collinear order, which may well not be the real one, and another order would have others.", "The anisotropy field is 2K/M, the magnetic hardness is √(K/μ₀M²), and the bound on the energy product is for a coercivity as large as that field.", "With so heavy an element, second variation can be a third off a self-consistent result.", "None of the insulators with first-row d³ or high-spin d⁵ ions that we set against measurement had a measured anisotropy over 0.3 meV per magnetic atom. Where the calculated one was larger, PBE and r²SCAN have differed by as much as a factor of two or three.", "The anisotropy is for 0 K, and includes the dipolar energy. We haven't tested the orbital moments against measurements.", "An element's sites are numbered as they come in the structure.", "The remaining notes are on the crystal's structure and ground state.", "In our tests on five chlorides and bromides, the gap in r²SCAN with a U was up to 1.5 eV too narrow. We have tested no fluoride, whose gap may be several eV too narrow.", "r²SCAN+U can choose the wrong magnetic order, or give one to a crystal that really has none."], "caution": "Some of these results are doubtful; see the notes after them.", "values": {"anisotropy_constant_MJ_per_m3": 0.34, "anisotropy_energy_meV_per_magnetic_atom": 0.36, "easy_axis": "[1 0 −0.70]", "hard_axis": "b", "direction_is_clear_of_the_known_error": null, "anisotropy_field_T": 3.1, "magnetic_hardness_parameter": 2.35, "bound_on_the_energy_product_kJ_per_m3": 16, "spin_magnetisation_T": 0.28, "orbital_moments_μB": {"spins along [1 0 −0.70]": {"Mn": -0.023}, "spins along [0.64 0 1]": {"Mn": -0.012}}}, "structure": {"cell": {"a": 7.158, "b": 6.891, "c": 6.762, "beta": 91.44}, "sites": [["Na", "4i", 0.498, 0, 0.7373], ["Tl", "2a", 0, 0, 0], ["Mn", "2c", 0, 0, 0.5], ["F", "4g", 0, 0.3003, 0], ["F", "4h", 0, 0.2638, 0.5], ["F", "4i", 0.1796, 0, 0.7226], ["F", "4i", 0.1873, 0, 0.2652]], "relaxed_in": "r²SCAN+U (U = 1.7 eV on Mn)", "starting_structure": "a calculated one from the Alexandria database"}, "ground_state": {"method": "r²SCAN+U", "program": "dft", "energy_above_hull_meV_per_atom": 29, "magnetic_order": "ferromagnetic", "kind_of_order_is_decided_in_this_method": false}, "notes_on_the_results": {"notes": ["These values may be far off, even in sign, since it is an insulator whose Mn has 4 of one spin's d orbitals, and none of the other's, over 80% full.", "Spin–orbit coupling is added to the collinear state by second variation. In r²SCAN the spin moments within atomic spheres are Mn 3.22, F4 0.04 μB. This calculation leaves out the U, so its moments and gap differ from the ground state's. Without spin–orbit coupling, and on a rough k-mesh, the gap is about 1.5 eV.", "The easiest direction comes out as [1 0 −0.70]. Spins along [0.64 0 1] cost 0.358 meV per magnetic atom more, and along b, the hardest, 0.990. The barrier between the first two is K = 0.344 MJ/m³.", "In meV per magnetic atom, the energy along [0.64 0 1] less that along [1 0 −0.70] is made of +0.353 from spin–orbit coupling in second variation and +0.005 from the dipolar fields between the atoms (without a sample's shape). Half the change in each element's spin–orbit energy is Na +0.000, Tl −0.006, Mn +0.383, F −0.021. That splits what two elements cause together equally between them, and would add up to the first part if second order were exact.", "Orbital moments are means over a site's atoms, projected on orthogonalised (Löwdin) atomic orbitals, in second variation, and positive where parallel to the atom's spin.", "The dipolar part is summed over the spin density of the run without spin–orbit coupling. It leaves out each atom's field on itself, taking an atom to be all the points that lie nearest to it. With touching spheres as the atoms, it would be +0.020 meV per magnetic atom, in place of +0.005.", "In its projected form, r²SCAN sees the spin density only along the direction that is being tested, so a tilt of the spins away from that direction has no exchange field.", "The finest k-mesh has 600 points, with a smearing of 0.05 eV. The directions are compared by their free energies at that smearing. The PAW data and the cutoff, of 627 eV, are the defaults of the DFT code.", "The remaining notes are on the crystal's structure and ground state.", "The magnetic order is undecided, since the lowest states are too close to rank with confidence.", "The gap depends on the order: in r²SCAN+U and on the same k-points, another state, with opposed spins and no net moment, has a gap that is 0.12 eV wider."]}, "run_times": {"this_property": ["r²SCAN single point (12 atoms, 75 k-points, spin-polarised): 18 s on 4 vCPUs (Intel Xeon).", "NumPy and SciPy, dipolar sum over the spin density: 7 s on 4 vCPUs (Intel Xeon).", "r²SCAN single point with force-theorem magnetic anisotropy, continued from the converged state (12 atoms, 75 k-points, 600-point k-mesh for the non-self-consistent bands, spin-polarised): 2.1 min on 4 vCPUs (Intel Xeon).", "Together these used 10 vCPU-minutes."]}}